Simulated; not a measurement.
{"formula": "NaErO2", "space_group": "C2/c", "property": "point defect", "of": {"defect": "Mg on Er's site", "site": ["Er", "4e", 0, 0.3067, 0.25]}, "method": {"name": "HSE06 supercell at one k-point, with the atoms held where r²SCAN left them after a search in PBEsol, and corrected for its size", "program": "VASP 6.6.1, with our DFT code for the band gap and the permittivities, and pydefect 0.10.1 for the correction", "known_error": "Only two deep acceptors' levels were checked, which were 0.06 and 0.13 eV deeper than measured; it binds localised holes less deeply than our study in r²SCAN, by up to 2 eV in the widest gaps."}, "notes": ["This Mg has no valence electron left to give once the defect's charge is −1, so at +1 the further holes are on the host's atoms. Only the nearest neighbours are listed, so longer bonds may be left out.", "The remaining notes are on the crystal's structure and ground state.", "Er is calculated as trivalent, with its 4f electrons held in the core, so their moment and levels are left out. Its PAW file is pslibrary's, regenerated with an added f projector that was set by agreement with VASP.", "The gap in r²SCAN is usually too narrow, but the 4f levels that are left out, above all Pr's and Tb's, can really lie inside a wide gap, and make the real one narrower still."], "caution": "Some of these results are doubtful; see the notes after them.", "values": {"host_band_gap_eV": 5.87, "stable_charges": null, "transition_levels": [{"charges": "+1/-1", "above_valence_band_eV": null, "below_conduction_band_eV": null}]}, "structure": {"cell": {"a": 6.565, "b": 13.037, "c": 5.847, "beta": 122.92}, "sites": [["Na", "4e", 0, 0.0557, 0.25], ["Na", "4e", 0, 0.8198, 0.25], ["Er", "4e", 0, 0.3067, 0.25], ["Er", "4e", 0, 0.5672, 0.25], ["O", "8f", 0.2056, 0.4365, 0.2082], ["O", "8f", 0.2296, 0.3119, 0.7099]], "relaxed_in": "r²SCAN", "starting_structure": "a measured one from the Crystallography Open Database"}, "ground_state": {"method": "r²SCAN", "program": "our DFT code", "energy_above_hull_meV_per_atom": 0, "magnetic_order_without_4f_moments": "none"}, "notes_on_the_results": {"notes": ["Charges from +1 to −1 were calculated, in a supercell of 64 atoms whose images lie 9.8 Å apart. There, at one mean-value k-point, away from Γ, VASP relaxed ten defect structures with PBEsol, and then, with r²SCAN, the best at each charge that the defect held. A relaxation stops, often at its first step in the second functional, once it is predicted to gain under 4 meV more in the first or 8 meV in the second, and that gain is counted. One that runs out of steps may have up to 50 meV left. The size correction (after Kumagai and Oba) uses a static permittivity of 10.8 to 19.1 by axis. Of two sites it is on the one that is lowest at a charge of −1, by 0.05 eV in PBEsol. Its other charges were started only there, and on another site its levels may differ.", "VASP then ran HSE06 on three of the defect's structures and on the perfect cell, with the atoms held. Those are the states that were stable in r²SCAN or might become so, and the hybrid hasn't tested any other charge. The valence-band top is the perfect cell's highest level, moved by r²SCAN's step from its k-point to the true top, and the gap of 5.9 eV is HSE06's by our DFT code. The 4f electrons of Er are held in the core, so any band edge, level or trapping that they would bring is left out.", "As the Fermi level rises through the gap, the defect's charge seems to go from +1 to −1. (+1/−1) isn't settled: at a charge of 0, the study in r²SCAN, with self-interaction taken out, traps its hole, and the hybrid binds it less than that study does, and by under 0.6 eV if at all, on a structure from that study. Whatever that state's energy, the charges +1 and −1 cross 0.65 eV above the valence-band top and 5.22 eV below the conduction-band bottom, so the acceptor level is at least that deep. The charge of +1 may not be stable at all, since the state at a charge of 0 may lie lower.", "Counting from the valence-band top, the study from r²SCAN's energies, in the same gap, has (0/−1) at 1.18 eV. That study's energy at a charge of 0 isn't plain r²SCAN's, whose self-interaction tends to spread a carrier. The trapped hole's energy is taken from its orbital, as calculated in the same structure without that carrier.", "At a charge of −1, it has 6 O at 2.19 to 2.34 Å, where Er had 6 O at 2.26 Å. At a charge of +1, it has 6 O at 2.02 to 2.32 Å, where Er had 6 O at 2.26 Å, and lies 0.4 Å off the site, and 2 O atoms have moved 0.7 to 0.8 Å towards the defect's site, and two O have formed a bond of 1.56 Å.", "At a charge of +1, HSE06 leaves a force of 0.8 eV/Å, net of any in the perfect cell, on an atom, so that state might gain up to some tenths of an eV by relaxing. With self-interaction taken out, the study in r²SCAN traps a hole 1.18 eV from the valence-band top, at a charge of 0. Methods can differ by half an eV or more on such a carrier, even on one structure.", "These further numbers aren't settled. A state at a charge of 0 isn't counted, since a carrier is bound less than in r²SCAN with its self-interaction taken out. If it is counted, then by HSE06's own states, at +1, 0 and −1, the metastable (0/−1) lies 0.58 eV above the valence-band top.", "No starting structure put a second hole into the first one's distortion, so a state with two may lie lower than any here, which would deepen its level or add one.", "HSE06 often makes so wide a gap too narrow, by a few tenths of an eV or, in the widest, by over 2 eV, so levels may lie further from one edge or both than is given, and one just inside the true gap may be missed."]}, "run_times": {"this_property": ["Our DFT code, r²SCAN single point (16 atoms, 48 k-points): 14 s on 4 vCPUs (AMD EPYC).", "Our DFT code, HSE06 single point with band energies (16 atoms, 36 k-points, bands at 2 k-points): 74 s on 16 vCPUs (AMD EPYC).", "Our DFT code, r²SCAN single point with band energies (16 atoms, 90 k-points, bands at 4 k-points): 19 s on 4 vCPUs (AMD EPYC).", "Our DFT code, r²SCAN DFPT Γ-point phonons, permittivity and Born charges with their ground state (16 atoms, 48 k-points, 576-point k-mesh for the field's response in a reduced basis): 6.7 min on 16 vCPUs (AMD EPYC).", "pydefect, finite-size charge corrections, 19 runs: 2 to 4 s each on 4 vCPUs, summing to 46 s.", "Its runs, timed or not, include those on the perfect crystal, and the semilocal search for the defect's structures."]}}